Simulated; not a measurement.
{"formula": "NaZn4AsP2", "space_group": "R-3m", "property": "band gap", "method": {"name": "HSE06, without phonons or spin–orbit coupling, but for the values that name the coupling", "program": "dft", "known_error": "In our tests on 150 semiconductors to which it gave 1 to 4 eV, HSE06 missed the measured gap by 0.3 eV on average, and was up to about 1 eV too narrow in ionic ones."}, "notes": ["HSE06's band edges were sought on its k-mesh, at points where the ground state's bands lie at or near their edges, and where its own levels pointed to a narrower gap. So a place that symmetry doesn't fix is usually taken from those bands, and is only rough.", "In our tests on 16 gaps under 4 eV, HSE06 with the coupling was 0.2 eV narrower than measured on average, and it can be 1 eV narrower in an ionic crystal.", "Coordinates of k are in the reciprocal axes of the conventional cell."], "structure": {"cell": {"a": 4.032, "c": 32.539}, "sites": [["Na", "3a", 0, 0, 0], ["Zn", "6c", 0, 0, 0.2005], ["Zn", "6c", 0, 0, 0.4039], ["As", "3b", 0, 0, 0.5], ["P", "6c", 0, 0, 0.2731]], "relaxed_in": "r²SCAN", "starting_structure": "a calculated one, made by putting other elements into a structure from the Materials Project or the Crystallography Open Database and relaxing it with the learned potential PET-OMat"}, "values": {"band_gap_eV": 1.08, "gap_type": "indirect", "valence_top_at": "Γ", "conduction_bottom_at": "near k = (0.41, 0, 0.93)", "least_direct_gap_eV": 1.53, "least_direct_gap_at": "Γ", "band_gap_with_spin_orbit_eV": 1.02}, "ground_state": {"method": "r²SCAN", "program": "dft", "energy_above_hull_meV_per_atom": 0, "band_gap_eV": 0.67, "magnetic_order": "none"}, "notes_on_the_results": {"notes": ["The gap with spin–orbit coupling is HSE06's, less the 0.06 eV that the coupling takes from the gap in r²SCAN on this structure."]}, "run_times": {"this_property": ["HSE06 single point with band energies (8 atoms, 98 k-points, bands at 3 k-points): 29 s on 16 vCPUs (Intel Xeon).", "r²SCAN+SOC single point with band energies (8 atoms, 98 k-points, with a search for the band edges over many further k-points): 17 s on 16 vCPUs (Intel Xeon).", "Together these used 12 vCPU-minutes.", "Of these, the runs added for a study of the band edges with spin–orbit coupling (methods run: r²SCAN+SOC) used 4.5 vCPU-minutes.", "A calculation may also rest on runs that weren't added for it."]}}